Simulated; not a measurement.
{"formula": "Rb3La3PaSe8", "space_group": "R-3m", "property": "a calculation that gave no result", "of": {"calculation": "an absorption spectrum", "settings": {"gap": "HSE06", "wavelength": 589, "thickness": 500}}, "method": {"name": "an absorption spectrum, for the crystal as relaxed in r²SCAN+rVV10", "program": "dft"}, "notes": ["The remaining notes are on the crystal's structure and ground state.", "Few compounds of Pa have been made, so a missing competing phase is likelier than usual.", "A partly filled 5f shell has several states in r²SCAN, and a calculation can end in one that is up to 0.1 eV per atom above the lowest, with another gap and another ranking of the magnetic orders.", "With moments on an open 5f shell, the gap in r²SCAN+rVV10 was typically one to two thirds of HSE06's in our tests, both without spin–orbit coupling, which may narrow them.", "With spin–orbit coupling a gap in r²SCAN+rVV10 is usually too narrow, so it needn't be nearer the real one than the gap without.", "r²SCAN+rVV10 can choose the wrong magnetic order, or give one to a crystal that really has none."], "caution": "The crystal's structure or ground state is in some doubt; see the notes after the results.", "structure": {"cell": {"a": 8.769, "c": 23.9}, "sites": [["Rb", "9d", 0.5, 0, 0.5], ["La", "9e", 0.5, 0, 0], ["Pa", "3a", 0, 0, 0], ["Se", "6c", 0, 0, 0.2653], ["Se", "18h", 0.1596, 0.8404, 0.0655]], "relaxed_in": "r²SCAN+rVV10", "starting_structure": "a calculated one from the Alexandria database"}, "ground_state": {"method": "r²SCAN+rVV10", "program": "dft", "energy_above_hull_meV_per_atom": 22, "magnetic_order": "antiferromagnetic", "kind_of_order_is_decided_in_this_method": false}, "notes_on_the_results": {"notes": ["It was stopped before it finished.", "The remaining notes are on the crystal's structure and ground state.", "The ground state's moments on protactinium are the spins alone, without the orbital moments that spin–orbit coupling brings. The real moments on protactinium, and their order, may be quite different, or they may vanish.", "The magnetic order is undecided, since the lowest states are too close to rank with confidence. The spins lie 8.8 Å or more apart and hardly couple, so they would be paramagnetic at all but the lowest temperatures.", "The ground state's band edges weren't searched for again with spin–orbit coupling, so its gap with that may be too wide."]}, "run_times": {"this_calculation": ["r²SCAN+rVV10 single point with independent-particle optics, unfinished (30 atoms, 54 k-points, 276 empty bands, spin-polarised): 5.0 h on 16 vCPUs (Intel Xeon)."]}}